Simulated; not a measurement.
{"formula": "CsPuO2", "space_group": "R-3m", "property": "relaxed structure and formation energy", "method": {"name": "r²SCAN", "program": "dft", "known_error": "On compounds of Pa to Cm in our tests, with or without rVV10, it missed over 50 measured formation enthalpies by 0.07 to 0.08 eV per atom and 147 volumes by 2.2% on average."}, "notes": ["A learned potential took the relaxation's first steps, and DFT finished it. No distortion of lower symmetry was looked for, except any that an order of spins or orbitals brings, so the crystal may be unstable against one.", "The values with spin–orbit coupling rest on a further run, with no atom moved and the spins started along c. All the others leave it out. With Pa to Cm we haven't tested the coupling's effect on the formation energy against measurement, and it can differ much between functionals and between programs.", "The hull is built from a list of measured and predicted phases of these elements, in the same method. Most of those were relaxed by a learned potential and then loosely by DFT, which in a few left the potential's cell as it was.", "In our tests the cohesive energies of Th to Cm missed by up to 1 eV per atom.", "The density takes Pu's mass number as 244.", "The states at the Fermi level are averaged over about 0.1 eV.", "The formation energy is relative to bcc Cs, distorted δ-Pu (not its usual form, antiferromagnetic in r²SCAN, unlike the real metal) and O₂ molecules.", "Our list of phases has no other structure of this formula, so none was compared.", "A partly filled 5f shell has several states in r²SCAN, and a calculation can end in one that is up to 0.1 eV per atom above the lowest, with another gap and another ranking of the magnetic orders.", "The moments on plutonium are the spins alone, without the orbital moment, which opposes the spin and is usually as large or larger. The real moments on plutonium, and their order, may be quite different, or they may vanish. With five 5f electrons plutonium's real moment is about 1 μB at most, and with six it is zero, so a larger spin here doesn't mean a larger real moment.", "Plutonium has no stable isotope, so this crystal is radioactive.", "r²SCAN can give a metal moments that are too large, or that the real one lacks, and can choose the wrong order."], "caution": "Some of these results are doubtful; see the notes after them.", "values": {"formation_energy_eV_per_atom": -2.638, "energy_above_hull_meV_per_atom": 47, "cohesive_energy_eV_per_atom": 5.04, "band_gap_eV": 0.0, "states_at_fermi_level_per_eV_per_atom": 0.11, "unenhanced_sommerfeld_coefficient_mJ_per_K2_per_mol_of_atoms": 0.26, "density_g_per_cm3": 8.54, "volume_Å3_per_atom": 19.88, "magnetic_order": "ferromagnetic", "kind_of_order_is_decided_in_this_method": false, "net_moment_μB_per_formula_unit": 5.0, "formation_energy_with_spin_orbit_eV_per_atom": -2.626, "band_gap_with_spin_orbit_eV": 0.0, "states_at_fermi_level_with_spin_orbit_per_eV_per_atom": 0.14, "dimensions_of_bonding": 3, "is_polar": false, "nearest_neighbours_Å": {"Pu–O": 2.4, "Cs–O": 3.12}, "neighbours": {"Cs": "6 O at 3.12 Å", "Pu": "6 O at 2.40 Å [PuO₆ octahedron, angles 80 to 100°]", "O": "3 Pu at 2.40 Å and 3 Cs at 3.12 Å"}, "shortest_distances_of_other_pairs_Å": {"Cs–Cs": 3.66, "Pu–Pu": 3.66}, "lowest_mixture_of_other_formulas": [{"formula": "Pu13O24", "space_group": "P1", "share_of_atoms": 0.617, "formation_energy_eV_per_atom": -3.567, "structure_is_by_analogy": true}, {"formula": "Cs2PuO3", "space_group": "Cmc2_1", "share_of_atoms": 0.2, "formation_energy_eV_per_atom": -2.426, "structure_is_by_analogy": true}, {"formula": "Cs", "share_of_atoms": 0.183}], "energy_above_that_mixture_meV_per_atom": 47}, "structure": {"cell": {"a": 3.665, "c": 20.511}, "sites": [["Cs", "3a", 0, 0, 0], ["Pu", "3b", 0, 0, 0.5], ["O", "6c", 0, 0, 0.2217]], "relaxed_in": "r²SCAN", "before_relaxation": {"source": "a calculated one from the Alexandria database", "space_group": "R-3m", "cell": {"a": 3.634, "c": 20.731}, "sites": [["Cs", "3a", 0, 0, 0], ["Pu", "3b", 0, 0, 0.5], ["O", "6c", 0, 0, 0.22]]}}, "notes_on_the_results": {"notes": ["Through its 6 O, Pu shares edges with 6 Pu. That count leaves out Cs.", "The magnetic order is undecided, since the lowest states are too close to rank with confidence.", "A distortion to a lower symmetry strains the crystal by up to 1.0%, which is averaged out in the structure that is given. Before that averaging, Pu has 6 O (4 at 2.38 and 2 at 2.43 Å).", "It has no gap, as the valence and conduction bands overlap, by at least 0.33 eV. r²SCAN puts the filled 5f levels of plutonium too high and the empty ones too low, which can close a gap, and then makes its magnetic order unreliable. Such salts are usually insulators, so the real crystal may well have a gap.", "With spin–orbit coupling it has no gap, as the valence and conduction bands, of both spins together, overlap by at least 0.23 eV. Without it there is none, as they overlap by at least 0.33 eV. The two overlaps come from different k-points, so a change in them needn't all be the coupling's."]}, "run_times": {"relaxation_and_ground_state": ["The learned potential PET-OMat, first guess at the structure, which DFT may not use (4 atoms): 11 s on 4 vCPUs (AMD EPYC).", "r²SCAN single point, 18 runs (spin-polarised): from 10 s (4 atoms, 196 k-points, light settings) to 7.4 min (8 atoms, 100 k-points, light settings) on 4 vCPUs (Intel Xeon), summing to 21 min.", "r²SCAN single point, 10 runs (spin-polarised): from 27 s (16 atoms, 64 k-points, light settings) to 4.3 min (16 atoms, 784 k-points) on 16 vCPUs (Intel Xeon), summing to 17 min.", "r²SCAN relaxation (4 atoms, 578 k-points, spin-polarised, 5 steps): 86 s on 4 vCPUs (Intel Xeon).", "r²SCAN relaxation, 6 runs (spin-polarised): from 83 s (4 atoms, 2,916 k-points, 3 steps) to 5.6 min (4 atoms, 2,592 k-points, 6 steps) on 16 vCPUs, summing to 16 min.", "r²SCAN single point with band energies, 5 runs (4 atoms, 2,592 k-points, spin-polarised): from 61 s to 2.2 min (both of those: bands at 817 k-points) on 16 vCPUs, summing to 8.4 min.", "r²SCAN single point with density of states (4 atoms, 1,792 k-points, spin-polarised): 53 s on 16 vCPUs (AMD EPYC).", "r²SCAN+SOC single point with density of states (4 atoms, 1,792 k-points): 6.3 min on 16 vCPUs (Intel Xeon).", "r²SCAN+SOC single point with band energies (4 atoms, 1,792 k-points, bands at 13 k-points): 4.8 min on 16 vCPUs (Intel Xeon).", "Together these used 16 vCPU-hours."]}}